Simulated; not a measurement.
{"step": "SiHCl* → SiCl* + H*", "face": "W(110)", "about": "Part of a network of reactions for the thermal atomic layer deposition of W on itself. The slab was cut from the crystal at rev-vdW-DF2's lattice (a = 3.172 Å), and is 6.7 Å thick, with its lowest 50% of atoms held. In rev-vdW-DF2's tests of this slab with Cl, CO and an adatom, a finer k-mesh than the energies' moved an energy of adsorption by up to 0.04 eV (2.1%), a wider cell (where the site was the same) by 0.010 eV (0.5%), and more held layers by 0.02 eV (0.8%), where the percentages are of those energies' mean size.", "method": "Plane-wave PAW DFT in our DFT code. rev-vdW-DF2 made the structures and vibrations, from starts that learned potentials proposed, and r²SCAN+rVV10, optB88-vdW and RPBE are single points on those structures. optB88-vdW is close kin to rev-vdW-DF2, so their agreement shows little, and RPBE has no dispersion, so it binds large fragments too weakly. A star marks what is adsorbed. Each fragment is alone in its cell on a clean face, where a film that grows is crowded and rough. Energies are electronic, with no zero-point energy unless they say so. The slab is W64, with its lowest 32 atoms held, in a cell of 1.14 nm² by 25 Å, with a dipole correction. Its k-mesh is 3×3 for structures and 3×3 for energies, which are extrapolated from a Gaussian smearing of 0.2 eV. Each energy had a search for lower electronic states. rev-vdW-DF2's also tested for a magnet, and the other methods have spin only where it found one. Wavenumbers are with the slab held still, so by the reduced mass the stretch of a bond to one of its atoms is too low, by up to about half where that atom is much the lighter. Reactants and products are each at their lowest found, and apart, from runs that aren't among those timed here. Atoms count as bonded within 1.22 times the sum of their covalent radii plus 0.1 Å, and hollows of different stacking aren't told apart.", "search": "The learned potential PET-MAD began 18 scans and 40 guesses with the bonds half made, and refined the lowest, which it also tried at 24 other places. Another learned potential climbed from 32 copies of the lowest tops. DFT tried 1 of the lowest paths, and a lower one may exist. Moves between sites and conformers are taken to be faster than the step. One calculator jumped between all these structures, which is the likely cause of any warning on its trajectory's energy.", "known_errors": ["Against 15 barriers of small molecules on Ru, Rh, Ir and NiAl, derived from measurements (three are those of functionals that match molecular beams, one of them RPBE), the mean absolute error was 0.41 eV (46% of the mean size) in rev-vdW-DF2, 0.50 (55%) in r²SCAN+rVV10, 0.35 (39%) in optB88-vdW and 0.16 (18%) in RPBE. On average rev-vdW-DF2 put the 7 from the gas 0.56 eV (77%) too low, the 5 splittings on the surface 0.29 eV (31%) too low and the 3 recombinations 0.28 eV (22%) too high. In rev-vdW-DF2, 29 differences between them of over 0.2 eV (0.87 on average) were 58% off, and 86% had the right sign. So rev-vdW-DF2 missed our pass mark (0.2 eV and 25%, with differences under 50% off and 85% right in sign). RPBE met it. Trends between faces are barely tested. No measured case had a halogen, a precursor or a large ligand, or was on Mo or a silicide.", "A random 162 steps were searched again on PET-MAD alone, about three times as hard and from another seed. In rev-vdW-DF2 its top was over 0.1 eV lower (about 14% of a typical barrier) in 24, and that much higher in 11. Only 10 of the lower ones were converged saddles that lead to the products, and those were at most 0.5 eV lower.", "As a test of the program alone, VASP made r²SCAN+rVV10 single points on the same structures for 1099 steps of smaller fragments without spin. Its barriers differed from our DFT code's by a mean 0.004 eV (0.6% of their mean size), and by at most 0.03."], "outcome": "The top is a saddle that was converged on DFT's forces, with a negative curvature along its mode. DFT relaxations from its two sides gave the structures before and after it. Those could stop at 0.05 eV/Å, so either may be a shelf and no true minimum.", "top_above_the_reactants_eV": {"rev-vdW-DF2": 0.02, "r²SCAN+rVV10": 0.02, "optB88-vdW": 0.03, "RPBE": 0.03, "range": "0.01 eV, of values near zero (0.01 eV without RPBE)"}, "reaction_energy_eV": {"rev-vdW-DF2": -0.49, "r²SCAN+rVV10": -0.56, "optB88-vdW": -0.48, "RPBE": -0.49, "range": "0.08 eV, 16% of their mean size (0.08 eV without RPBE)", "signs": "agree"}, "rates": {"about": "By transition-state theory, at kT/h over the highest in free energy of the top and the two sides, with no tunnelling, diffusion or count of equivalent paths. Where two fragments meet, a constant is per site, and is to be multiplied by both coverages. The adsorbate's atoms vibrate harmonically on a rigid slab, with imaginary modes and those under 50 cm⁻¹ raised to that, which understates the entropy of what is loosely bound.", "°C": [200, 300, 400], "forward": {"rev-vdW-DF2_zero_point_change_to_the_top_eV": -0.05, "rev-vdW-DF2_prefactor_over_the_top_at_300_°C_per_s": "6.7e+12", "log10_rate_constant_per_s": {"rev-vdW-DF2": [13.0, 13.0, 13.1], "r²SCAN+rVV10": [13.0, 13.1, 13.1], "optB88-vdW": [13.0, 13.0, 13.0], "RPBE": [13.0, 13.0, 13.0], "range": [0.0, 0.1, 0.1], "range_without_RPBE": [0.0, 0.1, 0.1]}}, "backward": {"rev-vdW-DF2_zero_point_change_to_the_top_eV": -0.04, "rev-vdW-DF2_prefactor_over_the_top_at_300_°C_per_s": "1.1e+13", "log10_rate_constant_per_s": {"rev-vdW-DF2": [8.0, 9.0, 9.6], "r²SCAN+rVV10": [7.1, 8.3, 9.1], "optB88-vdW": [8.0, 9.0, 9.6], "RPBE": [7.9, 8.9, 9.6], "range": [0.9, 0.7, 0.5], "range_without_RPBE": [0.9, 0.7, 0.5]}}}, "in_rev-vdW-DF2": {"apart": {"SiHCl*": "Si to 4 W; H to 1 W", "H*": "H to 3 W", "SiCl*": "Si to 4 W"}, "along_the_path": {"before": {"eV_against_the_top_on_the_structures_mesh": -0.02, "parting_Si1–H2_Å": 1.74, "bonded": "Si to 4 W; H to 1 W"}, "top": {"eV_against_the_top_on_the_structures_mesh": 0.0, "parting_Si1–H2_Å": 1.95, "bonded": "Si to 4 W; H to 1 W"}, "after": {"eV_against_the_top_on_the_structures_mesh": -0.48, "parting_Si1–H2_Å": 3.38, "bonded": "Si to 4 W; H to 3 W"}}, "at_the_top": {"bonds_to_the_slab_Å": {"Si1–W(s)": [2.46, 2.46, 2.76, 2.96], "H2–W(s)": [1.81]}, "own_bonds_Å": {"Si1–Cl3": 2.06}, "bader_charge_e": -0.5, "bader_charges_e": {"Si1": 0.58, "H2": -0.35, "Cl3": -0.73}, "work_function_eV": {"clean": 5.02, "with_it": 5.15}, "d_band_centre_of_the_bonded_atoms_when_clean_eV": 0.0, "largest_move_of_a_slab_atom_Å": 0.08, "wavenumbers_cm-1": "423i 48 79 143 216 260 385 579 1668", "structure_Å": "Si1 0.00 0.00 1.84; H2 0.45 1.89 1.72; Cl3 -0.06 0.09 3.90; W(s) -1.04 -1.28 0.01; W(s) -1.94 1.33 0.04; W(s) 1.74 -1.22 0.08; W(s) 0.87 1.42 0.03"}}, "run_times": ["a search for a fragment's poses with the learned potential PET-MAD (67 atoms): 112 s on 16 vCPUs (AMD EPYC).", "a search for a step's saddles with the learned potential PET-MAD (67 atoms): 317 s on 16 vCPUs (AMD EPYC).", "rev-vdW-DF2 search for a saddle and its ends in our DFT code, with the learned potential PET-MAD choosing the steps (67 atoms): 800 s on 16 vCPUs (AMD EPYC).", "rev-vdW-DF2 relaxation of a slab in our DFT code (64 atoms): 78 s on 16 vCPUs (Intel Xeon).", "rev-vdW-DF2 single point on a slab in our DFT code, with a search for lower electronic states, 3 runs (64 to 67 atoms): 122 to 953 s each on 16 vCPUs (AMD EPYC, Intel Xeon).", "r²SCAN+rVV10 single point on a slab in our DFT code, with a search for lower electronic states, 2 runs (64 to 67 atoms): 151 to 167 s each on 16 vCPUs (AMD EPYC).", "optB88-vdW single point on a slab in our DFT code, with a search for lower electronic states, 2 runs (64 to 67 atoms): 45 to 89 s each on 16 vCPUs (AMD EPYC, Intel Xeon).", "RPBE single point on a slab in our DFT code, with a search for lower electronic states, 2 runs (64 to 67 atoms): 29 to 47 s each on 16 vCPUs (AMD EPYC).", "searches for saddles and their ends with a learned potential, and not DFT (67 atoms): 16 s on one shared H100.", "rev-vdW-DF2 force constants of an adsorbate by finite differences in our DFT code (67 atoms): 1,189 s on 16 vCPUs (Intel Xeon)."]}